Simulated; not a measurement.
{"series": "The ions of TiIₙ, in the gas", "what_changes": "the number of I ligands, n", "about": "These values are gathered from the members' own records, and the series may have further members that aren't given here. A pair of members is compared in the methods that have both. The methods disagree on it if two put it in opposite orders, each by more than any stated margin, and it's otherwise too close to tell if one is within that margin. Signs are counted likewise. A percentage is null where the mean size is within the margin. Agreement between methods doesn't show that they're right.", "quantities": [{"quantity": "the vertical ionisation energy, in eV", "methods_and_checks": ["Single points in PySCF, in a triple-zeta basis with diffuse functions (quadruple zeta for CCSD(T)), on ωB97X-D3(BJ) structures, with a shared spin–orbit shift and, unless the value is vertical, zero-point energy. A member may never have been made. The check that follows covers only the members that are marked as within it. On 24 measured vertical ionisation energies of transition metals' compounds (d⁰ and d¹⁰ halides and oxides, metallocenes and two carbonyls), ωB97M-V is off by a mean of 0.22 eV (2.3%), which passes the limit of 5% that was set beforehand, as do its trends."], "members": [{"member": "TiI", "note": "It's within the check. In r²SCAN-D4, TiI⁺ at the neutral's structure slid away from the electronic state that it started in.", "ωB97M-V": 6.87, "PBE0-D3(BJ)": 6.98, "r²SCAN-D4": 6.96, "B2GP-PLYP-D3(BJ)": 6.85, "CCSD(T)": 6.91}, {"member": "TiI2", "note": "It's within the check.", "ωB97M-V": 8.3, "PBE0-D3(BJ)": 8.06, "r²SCAN-D4": 7.89, "B2GP-PLYP-D3(BJ)": 8.0, "CCSD(T)": 8.07}, {"member": "TiI3", "note": "It's within the check. ωB97M-V is 0.75 eV from CCSD(T) for this value, so the main value is unsure. CCSD(T) is unsure, since its triples move it by 1.01 eV for this value.", "ωB97M-V": 8.74, "PBE0-D3(BJ)": 8.37, "r²SCAN-D4": 8.01, "B2GP-PLYP-D3(BJ)": 7.67, "CCSD(T)": 7.99}, {"member": "TiI4", "note": "It's within the check.", "ωB97M-V": 9.32, "PBE0-D3(BJ)": 9.02, "r²SCAN-D4": 8.85, "B2GP-PLYP-D3(BJ)": 9.11, "CCSD(T)": 9.19}], "agreement": {"margin": 0.05, "all methods": {"on_each_member's_sign": {"agree": 4, "disagree": 0}, "on_each_pair's_order": {"agree": 5, "disagree": 1}}, "PBE0-D3(BJ) against ωB97M-V": {"on_each_member's_sign": {"agree": 4, "disagree": 0}, "on_each_pair's_order": {"agree": 6, "disagree": 0}, "mean_difference": -0.2, "mean_absolute_difference_as_percent_of_the_mean_size": 3.1, "mean_absolute_difference_in_changes_between_members_as_percent_of_their_mean_size": 19.3}, "r²SCAN-D4 against ωB97M-V": {"on_each_member's_sign": {"agree": 4, "disagree": 0}, "on_each_pair's_order": {"agree": 6, "disagree": 0}, "mean_difference": -0.38, "mean_absolute_difference_as_percent_of_the_mean_size": 5.1, "mean_absolute_difference_in_changes_between_members_as_percent_of_their_mean_size": 32.3}, "B2GP-PLYP-D3(BJ) against ωB97M-V": {"on_each_member's_sign": {"agree": 4, "disagree": 0}, "on_each_pair's_order": {"agree": 5, "disagree": 1}, "mean_difference": -0.4, "mean_absolute_difference_as_percent_of_the_mean_size": 4.8, "mean_absolute_difference_in_changes_between_members_as_percent_of_their_mean_size": 41.6}, "CCSD(T) against ωB97M-V": {"on_each_member's_sign": {"agree": 4, "disagree": 0}, "on_each_pair's_order": {"agree": 5, "disagree": 1}, "mean_difference": -0.268, "mean_absolute_difference_as_percent_of_the_mean_size": 3.5, "mean_absolute_difference_in_changes_between_members_as_percent_of_their_mean_size": 31.7}}}, {"quantity": "the adiabatic ionisation energy, in eV", "methods_and_checks": ["Single points in PySCF, in a triple-zeta basis with diffuse functions (quadruple zeta for CCSD(T)), on ωB97X-D3(BJ) structures, with a shared spin–orbit shift and, unless the value is vertical, zero-point energy. A member may never have been made. Each ion has the lowest form that any start reached. Other isomers weren't searched for, and may lie lower. The check that follows covers only the members that are marked as within it. On 23 measured adiabatic ionisation energies of transition metals' compounds (small oxides, carbonyls, Cp compounds and three monofluorides), ωB97M-V is off by a mean of 0.22 eV (2.9%), which passes the limit of 5% that was set beforehand, as do its trends."], "members": [{"member": "TiI", "ωB97M-V": 6.82, "PBE0-D3(BJ)": 6.86, "r²SCAN-D4": 6.9, "B2GP-PLYP-D3(BJ)": 6.75, "CCSD(T)": 6.75}, {"member": "TiI2", "ωB97M-V": 8.05, "PBE0-D3(BJ)": 7.82, "r²SCAN-D4": 7.63, "B2GP-PLYP-D3(BJ)": 7.74, "CCSD(T)": 7.79}, {"member": "TiI3", "note": "ωB97M-V is 0.63 eV from CCSD(T) for this value, so the main value is unsure. CCSD(T) is unsure, since its triples move it by 0.92 eV for this value.", "ωB97M-V": 8.62, "PBE0-D3(BJ)": 8.3, "r²SCAN-D4": 8.01, "B2GP-PLYP-D3(BJ)": 7.66, "CCSD(T)": 8.0}, {"member": "TiI4", "ωB97M-V": 9.19, "PBE0-D3(BJ)": 9.05, "r²SCAN-D4": 9.05, "B2GP-PLYP-D3(BJ)": 9.08, "CCSD(T)": 9.17}], "agreement": {"margin": 0.05, "all methods": {"on_each_member's_sign": {"agree": 4, "disagree": 0}, "on_each_pair's_order": {"agree": 5, "disagree": 1}}, "PBE0-D3(BJ) against ωB97M-V": {"on_each_member's_sign": {"agree": 4, "disagree": 0}, "on_each_pair's_order": {"agree": 6, "disagree": 0}, "mean_difference": -0.162, "mean_absolute_difference_as_percent_of_the_mean_size": 2.2, "mean_absolute_difference_in_changes_between_members_as_percent_of_their_mean_size": 15.2}, "r²SCAN-D4 against ωB97M-V": {"on_each_member's_sign": {"agree": 4, "disagree": 0}, "on_each_pair's_order": {"agree": 6, "disagree": 0}, "mean_difference": -0.272, "mean_absolute_difference_as_percent_of_the_mean_size": 3.8, "mean_absolute_difference_in_changes_between_members_as_percent_of_their_mean_size": 30.6}, "B2GP-PLYP-D3(BJ) against ωB97M-V": {"on_each_member's_sign": {"agree": 4, "disagree": 0}, "on_each_pair's_order": {"agree": 5, "disagree": 1}, "mean_difference": -0.362, "mean_absolute_difference_as_percent_of_the_mean_size": 4.4, "mean_absolute_difference_in_changes_between_members_as_percent_of_their_mean_size": 37.4}, "CCSD(T) against ωB97M-V": {"on_each_member's_sign": {"agree": 4, "disagree": 0}, "on_each_pair's_order": {"agree": 6, "disagree": 0}, "mean_difference": -0.242, "mean_absolute_difference_as_percent_of_the_mean_size": 3.0, "mean_absolute_difference_in_changes_between_members_as_percent_of_their_mean_size": 25.9}}}, {"quantity": "the adiabatic electron affinity, in eV", "methods_and_checks": ["Single points in PySCF, in a triple-zeta basis with diffuse functions (quadruple zeta for CCSD(T)), on ωB97X-D3(BJ) structures, with a shared spin–orbit shift and, unless the value is vertical, zero-point energy. A member may never have been made. Each ion has the lowest form that any start reached. Other isomers weren't searched for, and may lie lower. The check that follows covers only the members that are marked as within it. On 36 measured adiabatic electron affinities of transition metals' compounds (mostly oxides and carbonyls, with only two halides), ωB97M-V is off by a mean of 0.20 eV (9.8%), which passes the limit of 12% that was set beforehand, as do its trends."], "members": [{"member": "TiI", "ωB97M-V": 1.31, "PBE0-D3(BJ)": 1.11, "r²SCAN-D4": 1.01, "B2GP-PLYP-D3(BJ)": 1.28, "CCSD(T)": 1.45}, {"member": "TiI2", "note": "The doublet of TiI2⁻ lies too close to its quartet to be sure of its spin.", "ωB97M-V": 1.67, "PBE0-D3(BJ)": 1.71, "r²SCAN-D4": 1.77, "B2GP-PLYP-D3(BJ)": 1.57, "CCSD(T)": 1.53}, {"member": "TiI3", "note": "ωB97M-V is 0.36 eV from CCSD(T) for this value, so the main value is unsure.", "ωB97M-V": 2.84, "PBE0-D3(BJ)": 2.57, "r²SCAN-D4": 2.35, "B2GP-PLYP-D3(BJ)": 2.42, "CCSD(T)": 2.48}, {"member": "TiI4", "note": "ωB97M-V is 0.63 eV from CCSD(T) for this value, so the main value is unsure. CCSD(T) is unsure, since its triples move it by 0.87 eV for this value.", "ωB97M-V": 3.53, "PBE0-D3(BJ)": 3.15, "r²SCAN-D4": 2.8, "B2GP-PLYP-D3(BJ)": 2.53, "CCSD(T)": 2.89}], "agreement": {"margin": 0.05, "all methods": {"on_each_member's_sign": {"agree": 4, "disagree": 0}, "on_each_pair's_order": {"agree": 6, "disagree": 0}}, "PBE0-D3(BJ) against ωB97M-V": {"on_each_member's_sign": {"agree": 4, "disagree": 0}, "on_each_pair's_order": {"agree": 6, "disagree": 0}, "mean_difference": -0.202, "mean_absolute_difference_as_percent_of_the_mean_size": 9.5, "mean_absolute_difference_in_changes_between_members_as_percent_of_their_mean_size": 17.0}, "r²SCAN-D4 against ωB97M-V": {"on_each_member's_sign": {"agree": 4, "disagree": 0}, "on_each_pair's_order": {"agree": 6, "disagree": 0}, "mean_difference": -0.355, "mean_absolute_difference_as_percent_of_the_mean_size": 17.3, "mean_absolute_difference_in_changes_between_members_as_percent_of_their_mean_size": 34.2}, "B2GP-PLYP-D3(BJ) against ωB97M-V": {"on_each_member's_sign": {"agree": 4, "disagree": 0}, "on_each_pair's_order": {"agree": 6, "disagree": 0}, "mean_difference": -0.387, "mean_absolute_difference_as_percent_of_the_mean_size": 16.6, "mean_absolute_difference_in_changes_between_members_as_percent_of_their_mean_size": 41.3}, "CCSD(T) against ωB97M-V": {"on_each_member's_sign": {"agree": 4, "disagree": 0}, "on_each_pair's_order": {"agree": 6, "disagree": 0}, "mean_difference": -0.25, "mean_absolute_difference_as_percent_of_the_mean_size": 13.7, "mean_absolute_difference_in_changes_between_members_as_percent_of_their_mean_size": 32.7}}}, {"quantity": "the peak of the total cross section for ionisation by electrons, in Å²", "methods_and_checks": ["The binary-encounter-Bethe (BEB) model, on PySCF's Hartree–Fock orbitals with its threshold moved to DFT's ionisation energy, or on G₀W₀'s levels from ωB97X-D3(BJ). Both have core potentials beyond Ne. On 1 measured peak cross section of a transition metal's compound, BEB on Hartree–Fock's levels is off by 0.30 Å² (2.0%), but that is too few to judge."], "members": [{"member": "TiI", "BEB on Hartree–Fock's levels": 10.2, "BEB on G₀W₀'s levels": 11.1}, {"member": "TiI2", "BEB on Hartree–Fock's levels": 14.2, "BEB on G₀W₀'s levels": 15.2}, {"member": "TiI3", "BEB on Hartree–Fock's levels": 18.4, "BEB on G₀W₀'s levels": 20.0}, {"member": "TiI4", "BEB on Hartree–Fock's levels": 23.4, "BEB on G₀W₀'s levels": 25.6}], "agreement": {"BEB on G₀W₀'s levels against BEB on Hartree–Fock's levels": {"on_each_member's_sign": {"agree": 4, "disagree": 0}, "on_each_pair's_order": {"agree": 6, "disagree": 0}, "mean_difference": 1.43, "mean_absolute_difference_as_percent_of_the_mean_size": 8.6, "mean_absolute_difference_in_changes_between_members_as_percent_of_their_mean_size": 10.3}}}, {"quantity": "the mean static electronic polarisability, in Å³", "methods_and_checks": ["ωB97M-V without its VV10 term, in PySCF, with all electrons in x2c-TZVPPall and diffuse functions. The polarisability is the electronic part alone, from the dipole in small static fields. The check that follows covers only the members that are marked as within it. On 16 measured polarisabilities (of hydrides, halides, three metallocenes and OsO4), ωB97M-V is off by a mean of 0.31 Å³ (3.6%), which passes the limit of 6% that was set beforehand, as do its trends."], "members": [{"member": "TiI", "ωB97M-V": 18.4}, {"member": "TiI2", "ωB97M-V": 16.1}, {"member": "TiI3", "ωB97M-V": 21.6}, {"member": "TiI4", "ωB97M-V": 27.1}]}]}